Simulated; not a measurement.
{"formula": "Sr2Ag(PO4)2", "space_group": "C2/m", "property": "a calculation that gave no result", "of": {"calculation": "magnetocrystalline anisotropy", "settings": {"functional": "r2SCAN", "self-consistent": false}}, "method": {"name": "magnetocrystalline anisotropy, for the crystal as relaxed in r²SCAN", "program": "dft"}, "notes": ["The remaining notes are on the crystal's structure and ground state.", "r²SCAN can choose the wrong magnetic order, or give one to a crystal that really has none."], "caution": "The crystal's structure or ground state is in some doubt; see the notes after the results.", "structure": {"cell": {"a": 11.746, "b": 5.24, "c": 6.52, "beta": 105.82}, "sites": [["Ag", "2a", 0, 0, 0], ["Sr", "4i", 0.33, 0, 0.2847], ["P", "4i", 0.3509, 0, 0.7846], ["O", "4i", 0.2286, 0, 0.6227], ["O", "4i", 0.4498, 0, 0.6754], ["O", "8j", 0.1424, 0.2636, 0.0667]], "relaxed_in": "r²SCAN", "starting_structure": "a calculated one, made by putting other elements into a structure from the Materials Project or the Crystallography Open Database and relaxing it with the learned potential PET-OMat"}, "ground_state": {"method": "r²SCAN", "program": "dft", "energy_above_hull_meV_per_atom": 4, "magnetic_order": "antiferromagnetic"}, "notes_on_the_results": {"notes": ["The anisotropy is not settled, since second variation couldn't be solved, and self-consistent runs alone aren't made for an order of so low a symmetry. The finest k-mesh has 60 points, with a smearing of 0.05 eV.", "The remaining notes are on the crystal's structure and ground state.", "Without a U, the gap in r²SCAN of a compound with moments on an open d shell can be several times too narrow."]}, "run_times": {"this_calculation": ["r²SCAN single point with force-theorem magnetic anisotropy, stopped by an error (26 atoms, 60 k-points, spin-polarised): 73 s on 16 vCPUs (AMD EPYC).", "r²SCAN single point (26 atoms, 60 k-points, spin-polarised): 20 s on 16 vCPUs (AMD EPYC).", "pymatgen, Ewald sums of magnetic dipoles: 1 s on 4 vCPUs (AMD EPYC).", "Together these used 25 vCPU-minutes."]}}